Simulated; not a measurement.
{"what": "The least recoil energy that knocks Si off a surface, as in sputtering and in the ion step of plasma atomic layer etching", "surface": "bare Si(100), with buckled dimers (p(2×2)), then modified (added Cl: 12 in the cell, or 10.2 per nm²)", "kick": "It's given to the Si atom, and not to the ligands that hang on it, along the outward normal.", "series": "Other records change the material, its ending, the modifier, its coverage, the kicked atoms or the angle.", "method": "Born–Oppenheimer molecular dynamics in plane-wave PAW DFT, with r²SCAN in VASP, a cutoff of 400 eV and no dipole correction. It has a shifted 2×2 mesh, Gaussian smearing of 0.08 eV, whose free energy it follows, and the PAW files Cl, H and Si.", "search": "The kicked atoms are given one common velocity, and the rest start still, at 0 K. Velocity Verlet moves them on VASP's forces, with no thermostat and a time step that keeps each move under about 0.1 Å. As bonds stretch, the electrons are solved again from spin-polarised starts, and a lower state is taken. A trial near the threshold then goes back to about where that state became the lower. The energy that it still gains is added to the outward motion of the kicked atoms and their ligands. A trial ends once the leading atom has turned back, or has come clear, with whatever it carries, by 2.5 Å more than the covalent radii's sum and at least 4 Å, or by 0.8 Å less once it's over the whole slab and pulled by under 0.2 eV/Å. One that does neither in 1.6 ps or 700 steps, or that nears the slab's next image, counts as not leaving. One that is clear counts as leaving if it has energy to spare. That is its kinetic energy along the normal, less the binding that remains and the numerical drift of the total energy, of which a hot molecule, or one with atoms that weren't kicked, is charged only its rise's share. The binding comes from the slab and the fragment calculated apart, each neutral and as it stands. Kicks are tried until one that takes it off and one that doesn't lie within 6%. That assumes that a stronger kick never does less, which can fail where the atom runs into others or can take them with it. Where that seemed likely, a weaker kick was tried too.", "limits": "This is one site and one direction, and counts only the first flight. What leaves is taken to be neutral, and the electrons stay in their lowest state that was found. Their total spin is free to change, which a real flight may be too quick for, and would then cost more. There are no vibrations, which would spread the threshold, and no spin–orbit coupling, which would lower it for a heavy open-shell atom. It isn't the ion energy at which sputtering begins, since an ion passes on only part of its energy, and that has to be turned outwards.", "check_against_measurements": "Three thresholds in r²SCAN were checked against electron-beam damage. A threshold's largest part is the energy to free an atom, which was checked by 24 elements' cohesive energies, without zero-point or spin–orbit terms. In r²SCAN those are a mean of 0.36 eV (6%) off, and the differences between elements 0.51 eV (25%), of which 94% have the right sign. The three thresholds meet the marks that were set beforehand, but those differences miss theirs, of 20%, so a comparison between elemental solids is rough. Si's own cohesive energy is 4.67 eV, 0.2% over its sublimation enthalpy at 298 K (CODATA, 1989). Its bonds to other elements weren't checked.", "slab": "Cl₁₂H₁₆Si₅₆, over 118 Å². The slab was cut from the bulk crystal, with 7 atomic layers and an H-capped back. The lowest 2 layers and their H are held. Of the surface before its modification: The p(2×2) buckling stands in for the real face's closely related c(4×2). The modified layer is the lowest, in r²SCAN+rVV10 in our DFT code, of those that learned potentials proposed after 11,095 trial structures. A plasma leaves a layer that is less ordered, and often thicker. Its lattice is r²SCAN+rVV10's, from our DFT code. Its free atoms were relaxed in r²SCAN in VASP, to a largest force of 0.03 eV/Å.", "threshold_in_r²SCAN": {"eV": 4.23, "between_eV": [4.146, 4.316], "found": "as the middle of those two kicks, to within 2.0%", "the_Si_leaves_just_above_it_as": "SiCl₃"}, "the_kicked_atoms": {"about": "In r²SCAN, before the kick. Bonds are judged by distance, up to 1.25 times the covalent radii's sum, but none is counted between a compound's cations, and only one for an H on a non-metal. Bader's charges scatter by about 0.1 e between like atoms, and divide a bond between the host's own atoms unreliably.", "kicked_mass_Da": 28.1, "depth_of_the_Si_under_the_highest_atom_Å": 1.03, "bonds_to_the_rest_Å": {"Si–Si": [2.38], "Si–Cl": [2.03, 2.04, 2.04]}, "in_the_way": "Going straight, a kicked Si would pass 1.76 Å from Cl 80. They're 2.04 Å apart at rest, and their covalent radii sum to 2.13. That atom is carried off too.", "Bader_charges_e": {"the_kicked_Si": 2.09, "mean_of_the_atoms_that_hold_it": {"Cl": -0.72, "Si": 0.17}}, "the_slab's_gap_on_these_k_points_eV": 1.76}, "frozen_removal_energy": {"about": "The energy to take the kicked atoms far away with every atom frozen, theirs and the slab's, as single points on the r²SCAN structure. The slab and the free atoms are each neutral, and each the lowest that a few starting spins led to. The other methods start from r²SCAN's electronic states, and only rVV10 has long-range dispersion. Nothing relaxes, so it's more than a desorption energy.", "eV": {"r²SCAN": 12.82, "r²SCAN+rVV10": 12.95, "PBEsol": 12.89, "RPBE": 11.66, "HSE06": 13.1}, "the_methods": "agree that it costs energy", "spread_eV": 1.45, "spread_%_of_r²SCAN's": 11.3, "moments_in_r²SCAN_μB": {"free Si": 2, "the slab that is left": 2.0}}, "trials_in_r²SCAN": [{"kick_eV": 3.983, "outcome": "the Si turned back", "after_fs": 180, "steps_calculated": 51, "highest_rise_of_its_centre_with_any_ligands_still_near_it_Å": 0.83, "drift_of_the_total_energy_%_of_the_kick": 5.3}, {"kick_eV": 4.146, "outcome": "the Si turned back", "after_fs": 187, "steps_calculated": 54, "highest_rise_of_its_centre_with_any_ligands_still_near_it_Å": 0.92, "gained_by_changes_of_spin_state_eV": 0.02, "drift_of_the_total_energy_%_of_the_kick": 0.8}, {"kick_eV": 4.316, "outcome": "SiCl₃ leaves", "after_fs": 95, "steps_calculated": 31, "highest_rise_of_its_centre_with_any_ligands_still_near_it_Å": 0.97, "kinetic_energy_along_the_normal_eV": 0.74, "binding_that_remains_eV": 0.13, "spare_eV": 0.58, "gained_by_changes_of_spin_state_eV": 0.04, "drift_of_the_total_energy_%_of_the_kick": 1.5}, {"kick_eV": 4.677, "outcome": "SiCl₃ leaves", "after_fs": 86, "steps_calculated": 30, "highest_rise_of_its_centre_with_any_ligands_still_near_it_Å": 0.97, "kinetic_energy_along_the_normal_eV": 0.93, "binding_that_remains_eV": 0.13, "spare_eV": 0.78, "gained_by_changes_of_spin_state_eV": 0.08, "drift_of_the_total_energy_%_of_the_kick": 1.0}, {"kick_eV": 5.492, "outcome": "SiCl₃ leaves", "after_fs": 82, "steps_calculated": 33, "highest_rise_of_its_centre_with_any_ligands_still_near_it_Å": 1.01, "kinetic_energy_along_the_normal_eV": 1.03, "binding_that_remains_eV": 0.13, "spare_eV": 0.89, "gained_by_changes_of_spin_state_eV": 0.02, "drift_of_the_total_energy_%_of_the_kick": 0.2}, {"kick_eV": 7.572, "outcome": "SiCl₃ leaves", "after_fs": 85, "steps_calculated": 40, "highest_rise_of_its_centre_with_any_ligands_still_near_it_Å": 1.21, "kinetic_energy_along_the_normal_eV": 1.15, "binding_that_remains_eV": 0.16, "spare_eV": 0.98, "gained_by_changes_of_spin_state_eV": 0.05, "drift_of_the_total_energy_%_of_the_kick": 0.6}, {"kick_eV": 10.44, "outcome": "SiCl₃ leaves", "after_fs": 86, "steps_calculated": 47, "highest_rise_of_its_centre_with_any_ligands_still_near_it_Å": 1.44, "kinetic_energy_along_the_normal_eV": 1.61, "binding_that_remains_eV": 0.24, "spare_eV": 1.33, "gained_by_changes_of_spin_state_eV": 0.1, "drift_of_the_total_energy_%_of_the_kick": 1.0}, {"kick_eV": 12.93, "outcome": "SiCl₃ leaves", "after_fs": 93, "steps_calculated": 55, "highest_rise_of_its_centre_with_any_ligands_still_near_it_Å": 1.72, "kinetic_energy_along_the_normal_eV": 2.0, "binding_that_remains_eV": 0.41, "spare_eV": 1.57, "gained_by_changes_of_spin_state_eV": 0.08, "drift_of_the_total_energy_%_of_the_kick": 0.4}, {"kick_eV": 14.39, "outcome": "SiCl₃ leaves, and is so stretched that it may come apart", "after_fs": 85, "steps_calculated": 56, "highest_rise_of_its_centre_with_any_ligands_still_near_it_Å": 1.96, "kinetic_energy_along_the_normal_eV": 2.37, "binding_that_remains_eV": 0.2, "spare_eV": 2.14, "gained_by_changes_of_spin_state_eV": 0.1, "drift_of_the_total_energy_%_of_the_kick": 0.5}, {"kick_eV": 15.18, "outcome": "SiCl₃ leaves", "after_fs": 99, "steps_calculated": 63, "highest_rise_of_its_centre_with_any_ligands_still_near_it_Å": 2.32, "kinetic_energy_along_the_normal_eV": 2.47, "binding_that_remains_eV": 0.25, "spare_eV": 2.18, "gained_by_changes_of_spin_state_eV": 0.11, "drift_of_the_total_energy_%_of_the_kick": 0.5}, {"kick_eV": 16.01, "outcome": "Si leaves", "after_fs": 109, "steps_calculated": 71, "highest_rise_of_its_centre_with_any_ligands_still_near_it_Å": 3.45, "kinetic_energy_along_the_normal_eV": 1.15, "binding_that_remains_eV": 0.18, "spare_eV": 0.88, "gained_by_changes_of_spin_state_eV": 0.12, "drift_of_the_total_energy_%_of_the_kick": 0.6}, {"kick_eV": 18.25, "outcome": "Si leaves", "after_fs": 83, "steps_calculated": 68, "highest_rise_of_its_centre_with_any_ligands_still_near_it_Å": 6.01, "kinetic_energy_along_the_normal_eV": 3.79, "binding_that_remains_eV": 0.38, "spare_eV": 3.29, "gained_by_changes_of_spin_state_eV": 0.44, "drift_of_the_total_energy_%_of_the_kick": 0.7}], "the_slowest_flight_that_left": {"about": "In r²SCAN, after the kick of 4.316 eV. The rise, the kinetic energy and the pull are along the normal, for the centre of mass of the kicked atoms with any ligands that hung on them, less any that have broken away. Their moment is that within the PAW spheres, which hold only part of it.", "columns": ["fs", "rise_Å", "kinetic_energy_eV", "the_cell's_potential_energy_eV", "pull_back_eV_per_Å", "moment_μB"], "rows": [[50.89, 0.52, 0.7, 3.37, -0.17, 0.53]], "hardest_pull_eV_per_Å": 1.13, "at_a_rise_of_Å": 0.09, "as_SiCl₃_comes_clear": {"angle_from_the_normal_deg": 4, "kinetic_energy_of_its_sideways_motion_eV": 0.0, "kinetic_energy_of_its_rotation_and_vibration_eV": 0.57, "kinetic_energy_of_the_slab_eV": 0.23, "largest_move_of_an_atom_of_the_slab_Å": 0.1}}, "least_energy_of_a_particle_that_could_give_the_kick": {"about": "By the kinematics of one elastic head-on collision, from the r²SCAN threshold. They hold only for one direct hit from behind the atom, as by an electron that has crossed a thin foil, and aren't thresholds for a plasma's ions.", "an_ion_eV": {"He": 9.69, "Ne": 4.35, "Ar": 4.36, "Kr": 5.63, "Xe": 7.29}, "an_electron_keV": 51.6}, "tests_of_the_method": {"The frozen removal energy in r²SCAN on a Γ-centred 3×3 mesh": {"eV": 12.82, "difference_eV": 0.0, "difference_%": 0.0}, "The frozen removal energy in r²SCAN with harder or semicore PAW files at 600 eV": {"eV": 12.82, "difference_eV": 0.01, "difference_%": 0.0}}, "structure": {"about": "In Å, with atoms counted from 0.", "cell": [[10.872, 0.0, 0.0], [0.0, 10.872, 0.0], [0.0, 0.0, 27.0]], "symbols": ["Si", "Si", "Si", "Si", "Si", "Si", "Si", "Si", "Si", "Si", "Si", "Si", "Si", "Si", "Si", "Si", "H", "H", "H", "H", "H", "H", "H", "H", "H", "H", "H", "H", "H", "H", "H", "H", "Si", "Si", "Si", "Si", "Si", "Si", "Si", "Si", "Si", "Si", "Si", "Si", "Si", "Si", "Si", "Si", "Si", "Si", "Si", "Si", "Si", "Si", "Si", "Si", "Si", "Si", "Si", "Si", "Si", "Si", "Si", "Si", "Si", "Si", "Si", "Si", "Si", "Si", "Si", "Si", "Cl", "Cl", "Cl", "Cl", "Cl", "Cl", "Cl", "Cl", "Cl", "Cl", "Cl", "Cl"], "positions": [[5.436, 5.436, 2.928], [8.154, 8.154, 2.928], [5.436, 0.0, 2.928], [8.154, 2.718, 2.928], [0.0, 5.436, 2.928], [2.718, 8.154, 2.928], [0.0, 0.0, 2.928], [2.718, 2.718, 2.928], [9.513, 6.795, 4.287], [1.359, 9.513, 4.287], [9.513, 1.359, 4.287], [1.359, 4.077, 4.287], [4.077, 6.795, 4.287], [6.795, 9.513, 4.287], [4.077, 1.359, 4.287], [6.795, 4.077, 4.287], [4.622, 4.638, 2.007], [6.25, 6.233, 2.007], [7.356, 7.339, 2.007], [8.951, 8.968, 2.007], [4.644, 10.056, 2.0], [6.227, 0.815, 2.0], [7.338, 1.927, 2.0], [8.969, 3.509, 2.0], [0.791, 6.251, 2.0], [10.08, 4.62, 2.0], [3.533, 8.945, 2.0], [1.903, 7.362, 2.0], [0.814, 0.798, 2.007], [10.057, 10.074, 2.007], [1.92, 1.904, 2.007], [3.515, 3.532, 2.007], [8.153, 5.424, 5.632], [0.014, 8.15, 5.645], [8.168, -0.02, 5.605], [10.866, 2.734, 5.653], [2.704, 5.488, 5.625], [5.412, 8.162, 5.681], [2.743, 10.836, 5.669], [5.429, 2.709, 5.638], [1.417, 6.876, 7.047], [4.072, 9.495, 7.143], [1.383, 1.36, 6.961], [4.048, 4.121, 6.932], [6.773, 6.748, 6.98], [9.517, 9.51, 6.969], [6.793, 1.292, 6.949], [9.502, 4.101, 7.028], [0.039, 5.499, 8.324], [2.714, 8.173, 8.615], [0.011, 0.02, 8.296], [2.728, 2.75, 8.289], [5.417, 5.394, 8.358], [8.114, 8.137, 8.268], [5.487, 10.873, 8.459], [8.114, 2.658, 8.298], [4.048, 6.538, 9.872], [6.803, 9.389, 9.764], [4.572, 1.905, 9.546], [6.31, 3.523, 9.479], [9.656, 7.007, 9.592], [1.394, 9.827, 9.886], [9.405, 1.263, 9.639], [1.257, 4.02, 9.661], [2.917, 4.751, 11.114], [5.384, 8.033, 11.121], [1.778, 0.876, 11.414], [3.634, 2.41, 11.625], [4.243, 2.423, 13.927], [10.43, 8.787, 10.949], [8.593, 10.356, 10.944], [0.077, 2.418, 10.905], [4.057, -1.505, 11.979], [6.705, 3.575, 11.517], [8.69, 5.747, 10.893], [8.112, 0.039, 12.861], [-0.591, 3.195, 12.689], [10.6, 8.003, 12.84], [5.015, 0.652, 14.557], [5.521, 3.908, 14.487], [2.52, 2.788, 14.953], [6.353, 7.208, 12.717], [2.33, 5.676, 12.857], [1.33, 0.081, 13.268]], "held_atoms": [0, 1, 2, 3, 4, 5, 6, 7, 8, 9, 10, 11, 12, 13, 14, 15, 16, 17, 18, 19, 20, 21, 22, 23, 24, 25, 26, 27, 28, 29, 30, 31], "kicked_atoms": [68], "direction_of_the_kick": [0, 0, 1], "moves_of_over_0.2_Å_by_the_end_of_the_trial_at_4.316_eV": {"Si 68": [0.16, 0.03, 2.17], "Cl 78": [-0.11, 0.14, 0.63], "Cl 79": [-0.13, -0.1, 0.61], "Cl 80": [-0.05, 0.01, 0.71]}}, "run_times": ["r²SCAN relaxation in VASP (84 atoms): 591 s on 32 vCPUs (Intel Xeon).", "single point in VASP (r²SCAN), 16 runs (80 to 84 atoms): 70 to 2,675 s each on 32 vCPUs (AMD EPYC, Intel Xeon).", "single points of a free atom or molecule in VASP, in several spin states (r²SCAN), 10 runs (1 to 4 atoms): 33 to 171 s each on 16 vCPUs (AMD EPYC, Intel Xeon).", "a leg of a r²SCAN trajectory in VASP, 30 runs (84 atoms): 973 to 5,478 s each on 32 vCPUs (AMD EPYC, Intel Xeon).", "single points in VASP (r²SCAN, r²SCAN+rVV10, PBEsol, RPBE), 2 runs (83 to 84 atoms): 173 to 371 s each on 32 vCPUs (AMD EPYC).", "single points of a free atom or molecule in VASP, in several spin states (r²SCAN, r²SCAN+rVV10, PBEsol, RPBE) (1 atoms): 51 s on 16 vCPUs (AMD EPYC).", "r²SCAN single point in VASP, with Bader's charges by critic2 (84 atoms): 165 s on 32 vCPUs (AMD EPYC).", "single points in VASP (r²SCAN, HSE06), 2 runs (83 to 84 atoms): 997 to 1,961 s each on 32 vCPUs (AMD EPYC).", "single points of a free atom or molecule in VASP, in several spin states (r²SCAN, HSE06) (1 atoms): 46 s on 16 vCPUs (AMD EPYC)."]}